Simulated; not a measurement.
{"material": "amorphous Hf₀.₅Ti₀.₅O₁.₇₁N₀.₁₉ on Ga₂AsSb", "family": "amorphous insulators on silicon, germanium and other cubic channels", "design": {"channel": "Ga2AsSb", "host": "Ti", "guest": "Hf", "share": 0.5, "nitrogen": 0.1}, "what": "one periodic stack of amorphous Hf₀.₅Ti₀.₅O₁.₇₁N₀.₁₉ and Ga₂AsSb(001), with two interfaces", "formula": "Ga48Hf24Ti24As20N10O93Sb20", "method": "A stack is periodic, with two abrupt interfaces on Ga₂AsSb(001), and has no native oxide, interlayer, hydrogen or fixed charge. Both of the channel's faces end in Ga. The insulator has just enough extra anions to take the electrons of the faces' cut bonds. The channel is an unstrained, ordered cell of eight atoms, and not a random alloy. The insulator was melted and quenched between the faces by the learned potential PET-MAD, with every mass set to 25 u, under restraints that keep the channel whole, its back bonds free of anions, the anions apart and the film unpolarised. Then r²SCAN relaxed it for up to about eight steps at one k-point, with the channel's inner planes held, and lined up the two sides by the potentials at their atoms. The insulator's edges are medians over 6 cells of the glass alone, which PET-MAD quenched and r²SCAN relaxed. They are from PBE0 with 1/ε∞ of exact exchange, in one snapshot of PET-MAD's zero-point and 300 K vibrations. The channel's edges are HSE06's at r²SCAN's lattice, with the valence edge raised as spin–orbit coupling raises r²SCAN's. The code is our DFT code, but for the channel's lattice and spin–orbit shift and the glass's ε∞, which are VASP's.", "check_against_measurements": {"summary": "This method failed its check, against internal photoemission from one group on 12 channels and photoemission from seven groups on silicon. Between channels, a change in the insulator's conduction edge over the channel's valence edge was 0.68 eV off (root mean square), where 0.5 was allowed and predicting no change gives 0.70. A change of insulator was 0.69 eV off for electrons, against 0.64, and 0.87 for holes, against 0.92. Without silica, both were about twice as far off as predicting no change. Against internal photoemission, the conduction edges of insulators other than silica lay 0.5 eV too low on silicon, on average, and 0.5 eV too high on germanium. Barriers for holes were 0.7 eV too high on average, and Al₂O₃'s and HfO₂'s on silicon 0.9 to 2.3 eV too high. Nine of the alloy channels weren't compared, SiGe among them. The channel's gap, which the barrier for electrons subtracts, is unchecked, as are the density, the permittivity and the bonds.", "properties": {}}, "caveats": ["The potential feels no long-range field, and it sets where the ions near the interface end up, and so the interface's dipole. Melting eight pairs again in r²SCAN moved their mean barriers by up to 0.7 eV, and the standard errors leave that out.", "A stack has a gap if r²SCAN gives it over 0.3 eV at its one k-point. The others are averaged in, and the mean is unsound if they are the majority.", "By our own rule, a cell is partly crystallised if its cations' strongest Bragg peak is over half a perfect crystal's. Glassy ones have 0.15 to 0.4 of it, and some lie between.", "The hybrid's gaps of these glasses can miss those of real films by about 2 eV either way. Silica's is 9.9 eV against a measured 8.9 (Afanas'ev and Stesmans, 2000)."], "this_stack": {"electron_barrier_ev": 1.464, "hole_barrier_ev": 2.435, "r2scan_gap_at_one_k_point_ev": 1.189}, "mean_of_all_stacks": {"electron_barrier_ev": 1.324, "hole_barrier_ev": 2.575, "percent_with_a_gap": 100.0}, "partly_crystallised": false, "strongest_bragg_peak_of_the_cations": 0.226, "mean_atom_of_the_channel_faces": {"bonds_to_insulator_anions": 1.938, "bonds_to_insulator_cations": 0.25, "bonds_along_the_face": 0.0, "share_with_under_four_bonds": 0.188}, "largest_force_left_ev_angstrom": 0.089, "quench_ps": 14.1, "structure_from_learned_potential": {"lattice_angstrom": [[11.814, 0.0, 0.0], [0.0, 11.814, 0.0], [0.0, 0.0, 31.348]], "sites_fractional": [["Ga", 0.9994, 0.9644, 0.471], ["Ga", 0.2555, 0.2693, 0.4666], ["Ga", 0.0375, 0.5284, 0.4731], ["Ga", 0.2392, 0.7407, 0.4634], ["Ga", 0.5278, 0.0598, 0.4939], ["Ga", 0.7456, 0.2451, 0.4686], ["Ga", 0.4916, 0.4236, 0.4751], ["Ga", 0.7628, 0.7974, 0.4694], ["As", 0.1293, 0.3879, 0.4227], ["Sb", 0.3816, 0.1179, 0.4293], ["As", 0.1262, 0.8697, 0.4191], ["Sb", 0.397, 0.6139, 0.4311], ["As", 0.6281, 0.3641, 0.4201], ["Sb", 0.8936, 0.1258, 0.4267], ["As", 0.6164, 0.8941, 0.4292], ["Sb", 0.8714, 0.6275, 0.4297], ["Ga", 0.0138, 0.2566, 0.3774], ["Ga", 0.2454, 0.0038, 0.3774], ["Ga", 0.0028, 0.743, 0.3763], ["Ga", 0.2521, 0.5096, 0.378], ["Ga", 0.5046, 0.2418, 0.3767], ["Ga", 0.7441, 0.0029, 0.3801], ["Ga", 0.5138, 0.7546, 0.3809], ["Ga", 0.7406, 0.5035, 0.3779], ["As", 0.125, 0.125, 0.3297], ["Sb", 0.375, 0.375, 0.3297], ["As", 0.125, 0.625, 0.3297], ["Sb", 0.375, 0.875, 0.3297], ["As", 0.625, 0.125, 0.3297], ["Sb", 0.875, 0.375, 0.3297], ["As", 0.625, 0.625, 0.3297], ["Sb", 0.875, 0.875, 0.3297], ["Ga", 0.0087, 0.0, 0.2826], ["Ga", 0.2413, 0.25, 0.2826], ["Ga", 0.0087, 0.5, 0.2826], ["Ga", 0.2413, 0.75, 0.2826], ["Ga", 0.5087, 0.0, 0.2826], ["Ga", 0.7413, 0.25, 0.2826], ["Ga", 0.5087, 0.5, 0.2826], ["Ga", 0.7413, 0.75, 0.2826], ["As", 0.125, 0.375, 0.2355], ["Sb", 0.375, 0.125, 0.2355], ["As", 0.125, 0.875, 0.2355], ["Sb", 0.375, 0.625, 0.2355], ["As", 0.625, 0.375, 0.2355], ["Sb", 0.875, 0.125, 0.2355], ["As", 0.625, 0.875, 0.2355], ["Sb", 0.875, 0.625, 0.2355], ["Ga", 0.0087, 0.25, 0.1884], ["Ga", 0.2413, 0.0, 0.1884], ["Ga", 0.0087, 0.75, 0.1884], ["Ga", 0.2413, 0.5, 0.1884], ["Ga", 0.5087, 0.25, 0.1884], ["Ga", 0.7413, 0.0, 0.1884], ["Ga", 0.5087, 0.75, 0.1884], ["Ga", 0.7413, 0.5, 0.1884], ["As", 0.125, 0.125, 0.1413], ["Sb", 0.375, 0.375, 0.1413], ["As", 0.125, 0.625, 0.1413], ["Sb", 0.375, 0.875, 0.1413], ["As", 0.625, 0.125, 0.1413], ["Sb", 0.875, 0.375, 0.1413], ["As", 0.625, 0.625, 0.1413], ["Sb", 0.875, 0.875, 0.1413], ["Ga", 0.0007, 0.0107, 0.0941], ["Ga", 0.2384, 0.252, 0.0932], ["Ga", 0.0114, 0.5061, 0.0936], ["Ga", 0.2435, 0.7456, 0.094], ["Ga", 0.5044, 0.0066, 0.0933], ["Ga", 0.7403, 0.2454, 0.0938], ["Ga", 0.5092, 0.5013, 0.0919], ["Ga", 0.7369, 0.7535, 0.0945], ["As", 0.1218, 0.3791, 0.046], ["Sb", 0.392, 0.1511, 0.0463], ["As", 0.127, 0.8867, 0.0516], ["Sb", 0.373, 0.6217, 0.0433], ["As", 0.6294, 0.3705, 0.0445], ["Sb", 0.8655, 0.1256, 0.0428], ["As", 0.6164, 0.8716, 0.0486], ["Sb", 0.8852, 0.6456, 0.0453], ["Ga", 0.9684, 0.2936, 1.0], ["Ga", 0.265, 0.0011, 0.0123], ["Ga", 0.0208, 0.7794, 0.9988], ["Ga", 0.2794, 0.454, 0.0003], ["Ga", 0.5351, 0.2476, 0.9857], ["Ga", 0.7255, 0.9883, 0.9991], ["Ga", 0.4713, 0.7843, 0.0002], ["Ga", 0.7831, 0.4746, 0.0115], ["Hf", 0.8768, 0.8996, 0.5563], ["Hf", 0.7281, 0.5308, 0.6795], ["O", 0.9087, 0.5675, 0.6762], ["Hf", 0.0362, 0.4436, 0.6927], ["O", 0.4656, 0.628, 0.8336], ["O", 0.6465, 0.0397, 0.6417], ["O", 0.887, 0.5641, 0.8436], ["O", 0.9709, 0.3068, 0.6697], ["Ti", 0.522, 0.0093, 0.6047], ["Hf", 0.4506, 0.5819, 0.6971], ["Ti", 0.7864, 0.7727, 0.914], ["O", 0.1212, 0.4747, 0.8301], ["O", 0.0918, 0.8938, 0.8621], ["O", 0.6783, 0.3255, 0.8045], ["O", 0.0439, 0.1856, 0.9713], ["O", 0.7094, 0.3808, 0.658], ["N", 0.353, 0.3671, 0.4953], ["O", 0.5787, 0.2282, 0.6043], ["Hf", 0.2861, 0.9814, 0.7533], ["Ti", 0.0901, 0.4706, 0.5845], ["Ti", 0.1516, 0.1636, 0.9334], ["O", 0.2412, 0.042, 0.5825], ["Ti", 0.9169, 0.3464, 0.5487], ["Ti", 0.4074, 0.7051, 0.895], ["O", 0.1319, 0.6168, 0.5797], ["N", 0.6385, 0.1675, 0.5047], ["O", 0.3079, 0.0035, 0.8732], ["Hf", 0.1528, 0.4427, 0.8945], ["O", 0.4324, 0.889, 0.6147], ["Ti", 0.3567, 0.2629, 0.8211], ["Hf", 0.1263, 0.7392, 0.892], ["Hf", 0.2577, 0.0764, 0.6503], ["O", 0.4972, 0.7226, 0.7342], ["Ti", 0.1873, 0.6905, 0.7495], ["Ti", 0.3404, 0.5261, 0.8259], ["N", 0.6486, 0.8023, 0.7918], ["O", 0.8778, 0.4075, 0.973], ["O", 0.3409, 0.25, 0.5851], ["Ti", 0.36, 0.9265, 0.9336], ["O", 0.2628, 0.8223, 0.5147], ["O", 0.083, 0.1151, 0.8848], ["Ti", 0.1722, 0.0394, 0.8491], ["Hf", 0.699, 0.2181, 0.6509], ["O", 0.6321, 0.111, 0.9752], ["O", 0.0511, 0.5854, 0.9064], ["Hf", 0.7084, 0.9733, 0.792], ["Ti", 0.5039, 0.1295, 0.7335], ["O", 0.8609, 0.7957, 0.8627], ["O", 0.3027, 0.2227, 0.6808], ["O", 0.8726, 0.9679, 0.7979], ["O", 0.1905, 0.1818, 0.5109], ["O", 0.1607, 0.3684, 0.7274], ["O", 0.3888, 0.4193, 0.6922], ["O", 0.6311, 0.9933, 0.8497], ["Hf", 0.7885, 0.9581, 0.6562], ["O", 0.7304, 0.8689, 0.6002], ["O", 0.7169, 0.4491, 0.89], ["O", 0.5885, 0.5008, 0.7293], ["Ti", 0.606, 0.5454, 0.8699], ["O", 0.7131, 0.9122, 0.7176], ["O", 0.1373, 0.4959, 0.6451], ["O", 0.2629, 0.499, 0.9438], ["O", 0.8343, 0.1196, 0.6723], ["O", 0.2946, 0.8187, 0.7675], ["O", 0.2269, 0.2927, 0.9253], ["Ti", 0.1849, 0.1985, 0.566], ["Hf", 0.6604, 0.0404, 0.9146], ["N", 0.375, 0.9051, 0.9911], ["Ti", 0.4622, 0.0249, 0.8516], ["O", 0.1223, 0.1594, 0.6298], ["O", 0.3523, 0.3978, 0.7839], ["O", 0.8533, 0.9179, 0.4906], ["O", 0.8028, 0.2437, 0.596], ["O", 0.7575, 0.7574, 0.5284], ["Hf", 0.4498, 0.7809, 0.797], ["O", 0.059, 0.7117, 0.6655], ["O", 0.4351, 0.9621, 0.7968], ["O", 0.8746, 0.8082, 0.6687], ["O", 0.8326, 0.6438, 0.9391], ["O", 0.3737, 0.1943, 0.7609], ["N", 0.9538, 0.761, 0.5786], ["Ti", 0.6984, 0.7243, 0.5797], ["N", 0.4798, 0.1826, 0.8462], ["O", 0.728, 0.1771, 0.8907], ["O", 0.5574, 0.6826, 0.5704], ["O", 0.6776, 0.696, 0.8784], ["O", 0.4067, 0.3693, 0.9839], ["O", 0.6815, 0.5672, 0.813], ["Hf", 0.9393, 0.702, 0.7222], ["O", 0.5443, 0.4073, 0.5327], ["N", 0.0526, 0.5806, 0.7478], ["O", 0.6297, 0.0998, 0.7634], ["O", 0.1403, 0.992, 0.7918], ["Hf", 0.3338, 0.9131, 0.5627], ["N", 0.7939, 0.3443, 0.5147], ["O", 0.0871, 0.7061, 0.8257], ["O", 0.1155, 0.6626, 0.4923], ["O", 0.4417, 0.8244, 0.8595], ["Ti", 0.6883, 0.4504, 0.7712], ["O", 0.2152, 0.8053, 0.5977], ["O", 0.4307, 0.0094, 0.7155], ["O", 0.2094, 0.9819, 0.6979], ["O", 0.9024, 0.0096, 0.6063], ["O", 0.265, 0.6562, 0.7021], ["Hf", 0.4096, 0.4085, 0.9192], ["O", 0.0663, 0.8075, 0.7467], ["O", 0.5379, 0.294, 0.9277], ["Hf", 0.9539, 0.1818, 0.6263], ["Ti", 0.4651, 0.5774, 0.5967], ["Hf", 0.1118, 0.7663, 0.5462], ["Hf", 0.0075, 0.8671, 0.8055], ["O", 0.4622, 0.4245, 0.6089], ["Hf", 0.6561, 0.2857, 0.5495], ["Ti", 0.774, 0.6981, 0.825], ["O", 0.0407, 0.7936, 0.9438], ["O", 0.4223, 0.1, 0.6334], ["Ti", 0.3627, 0.3923, 0.5529], ["O", 0.2723, 0.6125, 0.8722], ["O", 0.001, 0.3755, 0.9018], ["Ti", 0.3035, 0.3312, 0.729], ["O", 0.2402, 0.0407, 0.9537], ["O", 0.2904, 0.6139, 0.7834], ["N", 0.4801, 0.9983, 0.5456], ["O", 0.195, 0.3706, 0.5671], ["O", 0.4803, 0.7748, 0.9401], ["O", 0.5117, 0.4217, 0.8568], ["Hf", 0.8914, 0.4996, 0.906], ["O", 0.3084, 0.3904, 0.8635], ["O", 0.7733, 0.6317, 0.6189], ["Ti", 0.0212, 0.5712, 0.8093], ["O", 0.5511, 0.2262, 0.6898], ["O", 0.3742, 0.6358, 0.6385], ["O", 0.4913, 0.0081, 0.9136], ["O", 0.4906, 0.5639, 0.9146], ["O", 0.3578, 0.5522, 0.5575], ["O", 0.5754, 0.5958, 0.6558], ["O", 0.7573, 0.6752, 0.7212], ["O", 0.9444, 0.4379, 0.5972], ["O", 0.276, 0.7915, 0.916], ["Ti", 0.9213, 0.6976, 0.6308], ["Hf", 0.2035, 0.667, 0.6381], ["Ti", 0.6502, 0.7771, 0.7333], ["N", 0.7505, 0.9112, 0.9446], ["Hf", 0.4349, 0.2788, 0.641], ["O", 0.8897, 0.7307, 0.7848], ["O", 0.8069, 0.454, 0.7377], ["O", 0.0139, 0.224, 0.5644], ["Hf", 0.6253, 0.2855, 0.8635], ["O", 0.0403, 0.9218, 0.5282], ["O", 0.2371, 0.1784, 0.8266], ["O", 0.0202, 0.4509, 0.524]]}, "structure_after_r2scan": {"lattice_angstrom": [[11.814, 0.0, 0.0], [0.0, 11.814, 0.0], [0.0, 0.0, 31.348]], "sites_fractional": [["Ga", 0.9968, 0.9574, 0.4714], ["Ga", 0.2533, 0.2651, 0.4673], ["Ga", 0.0366, 0.5183, 0.4742], ["Ga", 0.2355, 0.7368, 0.4635], ["Ga", 0.5277, 0.0499, 0.4924], ["Ga", 0.743, 0.243, 0.4662], ["Ga", 0.4861, 0.4277, 0.4727], ["Ga", 0.7623, 0.7917, 0.4693], ["As", 0.1284, 0.3839, 0.4226], ["Sb", 0.3791, 0.115, 0.4296], ["As", 0.1234, 0.8657, 0.419], ["Sb", 0.3953, 0.615, 0.4307], ["As", 0.625, 0.3635, 0.419], ["Sb", 0.8942, 0.1232, 0.4275], ["As", 0.6167, 0.8914, 0.4291], ["Sb", 0.8715, 0.6226, 0.4307], ["Ga", 0.0126, 0.2543, 0.3772], ["Ga", 0.2434, 0.0018, 0.3777], ["Ga", 0.9999, 0.7393, 0.3764], ["Ga", 0.2508, 0.5078, 0.3782], ["Ga", 0.502, 0.2392, 0.3766], ["Ga", 0.7442, 0.0021, 0.3802], ["Ga", 0.513, 0.754, 0.3803], ["Ga", 0.7396, 0.5024, 0.3779], ["As", 0.125, 0.125, 0.3297], ["Sb", 0.375, 0.375, 0.3297], ["As", 0.125, 0.625, 0.3297], ["Sb", 0.375, 0.875, 0.3297], ["As", 0.625, 0.125, 0.3297], ["Sb", 0.875, 0.375, 0.3297], ["As", 0.625, 0.625, 0.3297], ["Sb", 0.875, 0.875, 0.3297], ["Ga", 0.0087, 0.0, 0.2826], ["Ga", 0.2413, 0.25, 0.2826], ["Ga", 0.0087, 0.5, 0.2826], ["Ga", 0.2413, 0.75, 0.2826], ["Ga", 0.5087, 0.0, 0.2826], ["Ga", 0.7413, 0.25, 0.2826], ["Ga", 0.5087, 0.5, 0.2826], ["Ga", 0.7413, 0.75, 0.2826], ["As", 0.125, 0.375, 0.2355], ["Sb", 0.375, 0.125, 0.2355], ["As", 0.125, 0.875, 0.2355], ["Sb", 0.375, 0.625, 0.2355], ["As", 0.625, 0.375, 0.2355], ["Sb", 0.875, 0.125, 0.2355], ["As", 0.625, 0.875, 0.2355], ["Sb", 0.875, 0.625, 0.2355], ["Ga", 0.0087, 0.25, 0.1884], ["Ga", 0.2413, 0.0, 0.1884], ["Ga", 0.0087, 0.75, 0.1884], ["Ga", 0.2413, 0.5, 0.1884], ["Ga", 0.5087, 0.25, 0.1884], ["Ga", 0.7413, 0.0, 0.1884], ["Ga", 0.5087, 0.75, 0.1884], ["Ga", 0.7413, 0.5, 0.1884], ["As", 0.125, 0.125, 0.1413], ["Sb", 0.375, 0.375, 0.1413], ["As", 0.125, 0.625, 0.1413], ["Sb", 0.375, 0.875, 0.1413], ["As", 0.625, 0.125, 0.1413], ["Sb", 0.875, 0.375, 0.1413], ["As", 0.625, 0.625, 0.1413], ["Sb", 0.875, 0.875, 0.1413], ["Ga", 0.9999, 0.0102, 0.0937], ["Ga", 0.2389, 0.2515, 0.0929], ["Ga", 0.0133, 0.5028, 0.0939], ["Ga", 0.2418, 0.7455, 0.0934], ["Ga", 0.5037, 0.0056, 0.0929], ["Ga", 0.7406, 0.2453, 0.0931], ["Ga", 0.5099, 0.5005, 0.0915], ["Ga", 0.734, 0.7541, 0.0947], ["As", 0.1176, 0.3733, 0.0448], ["Sb", 0.3856, 0.1434, 0.0438], ["As", 0.1228, 0.8845, 0.0489], ["Sb", 0.3698, 0.6183, 0.043], ["As", 0.6267, 0.3672, 0.0426], ["Sb", 0.8616, 0.1201, 0.0415], ["As", 0.6099, 0.8672, 0.047], ["Sb", 0.8795, 0.6382, 0.047], ["Ga", 0.9645, 0.2845, 0.9984], ["Ga", 0.2572, 0.9971, 0.007], ["Ga", 0.9978, 0.7807, 0.0014], ["Ga", 0.2758, 0.4508, 0.0002], ["Ga", 0.5279, 0.2402, 0.9851], ["Ga", 0.7194, 0.9829, 0.9976], ["Ga", 0.4604, 0.7807, 0.9981], ["Ga", 0.7784, 0.475, 0.0083], ["Hf", 0.8764, 0.8888, 0.5561], ["Hf", 0.7266, 0.5218, 0.68], ["O", 0.9083, 0.5547, 0.6774], ["Hf", 0.0369, 0.4319, 0.6923], ["O", 0.4744, 0.6214, 0.8385], ["O", 0.652, 0.0326, 0.6395], ["O", 0.8811, 0.5473, 0.845], ["O", 0.9731, 0.2965, 0.6677], ["Ti", 0.5263, 0.9976, 0.6035], ["Hf", 0.448, 0.5797, 0.6982], ["Ti", 0.809, 0.7634, 0.9191], ["O", 0.1064, 0.4602, 0.8302], ["O", 0.0731, 0.8977, 0.8645], ["O", 0.6676, 0.3154, 0.8047], ["O", 0.0378, 0.183, 0.9654], ["O", 0.7127, 0.3733, 0.6565], ["N", 0.3488, 0.3692, 0.4938], ["O", 0.5863, 0.2209, 0.6011], ["Hf", 0.2706, 0.9797, 0.7566], ["Ti", 0.0868, 0.4592, 0.5828], ["Ti", 0.1504, 0.1605, 0.9299], ["O", 0.2485, 0.032, 0.5845], ["Ti", 0.9109, 0.3326, 0.5514], ["Ti", 0.386, 0.6823, 0.8944], ["O", 0.1294, 0.6053, 0.5793], ["N", 0.633, 0.1646, 0.501], ["O", 0.2969, 0.9924, 0.8712], ["Hf", 0.1488, 0.4344, 0.8932], ["O", 0.4372, 0.8782, 0.6148], ["Ti", 0.3548, 0.2435, 0.8154], ["Hf", 0.0866, 0.7419, 0.8951], ["Hf", 0.267, 0.0649, 0.6549], ["O", 0.4909, 0.7213, 0.7344], ["Ti", 0.1889, 0.6767, 0.7529], ["Ti", 0.3608, 0.4995, 0.8262], ["N", 0.6531, 0.7867, 0.7935], ["O", 0.8719, 0.3976, 0.972], ["O", 0.3507, 0.2428, 0.5814], ["Ti", 0.3488, 0.9048, 0.9273], ["O", 0.2606, 0.8173, 0.5147], ["O", 0.0985, 0.1379, 0.8749], ["Ti", 0.1612, 0.0251, 0.8463], ["Hf", 0.7084, 0.2103, 0.6476], ["O", 0.6235, 0.0986, 0.9721], ["O", 0.044, 0.578, 0.9072], ["Hf", 0.6973, 0.9604, 0.7911], ["Ti", 0.5052, 0.1241, 0.7274], ["O", 0.8779, 0.7759, 0.8656], ["O", 0.3121, 0.2187, 0.6786], ["O", 0.8597, 0.9504, 0.7979], ["O", 0.1949, 0.1748, 0.5121], ["O", 0.1631, 0.3562, 0.7249], ["O", 0.3895, 0.4186, 0.6888], ["O", 0.6177, 0.9797, 0.8478], ["Hf", 0.7897, 0.9478, 0.6565], ["O", 0.7307, 0.8568, 0.6006], ["O", 0.7065, 0.435, 0.8905], ["O", 0.5815, 0.4958, 0.731], ["Ti", 0.5995, 0.5456, 0.8748], ["O", 0.7039, 0.9003, 0.7174], ["O", 0.1363, 0.4841, 0.6445], ["O", 0.255, 0.4925, 0.9438], ["O", 0.8381, 0.1085, 0.6716], ["O", 0.2793, 0.814, 0.7682], ["O", 0.2351, 0.2863, 0.9264], ["Ti", 0.193, 0.1894, 0.5675], ["Hf", 0.6491, 0.0244, 0.9127], ["N", 0.3631, 0.8983, 0.9852], ["Ti", 0.4511, 0.0159, 0.848], ["O", 0.1322, 0.148, 0.6314], ["O", 0.3443, 0.3932, 0.7817], ["O", 0.8498, 0.9139, 0.4901], ["O", 0.8135, 0.2354, 0.5945], ["O", 0.7606, 0.7482, 0.5281], ["Hf", 0.4298, 0.7617, 0.7971], ["O", 0.0588, 0.6988, 0.6657], ["O", 0.4348, 0.942, 0.7948], ["O", 0.8752, 0.7982, 0.6698], ["O", 0.8214, 0.6208, 0.9428], ["O", 0.4085, 0.218, 0.7564], ["N", 0.954, 0.7513, 0.5794], ["Ti", 0.7013, 0.7126, 0.5797], ["N", 0.4731, 0.1746, 0.8439], ["O", 0.7139, 0.1616, 0.8876], ["O", 0.5598, 0.6725, 0.57], ["O", 0.6863, 0.6848, 0.8805], ["O", 0.4025, 0.3651, 0.9833], ["O", 0.6787, 0.5568, 0.8142], ["Hf", 0.9389, 0.6876, 0.7236], ["O", 0.5433, 0.4039, 0.5286], ["N", 0.0532, 0.5669, 0.7494], ["O", 0.6231, 0.0858, 0.7594], ["O", 0.1152, 0.9744, 0.7915], ["Hf", 0.3348, 0.9016, 0.5637], ["N", 0.7951, 0.3372, 0.5136], ["O", 0.0851, 0.6977, 0.8292], ["O", 0.1146, 0.654, 0.4919], ["O", 0.402, 0.806, 0.8597], ["Ti", 0.6809, 0.4414, 0.7721], ["O", 0.2167, 0.7918, 0.5978], ["O", 0.4016, 0.017, 0.7131], ["O", 0.1899, 0.988, 0.7019], ["O", 0.9041, 0.9978, 0.6061], ["O", 0.2605, 0.6428, 0.7041], ["Hf", 0.3959, 0.3923, 0.9186], ["O", 0.0619, 0.7902, 0.7481], ["O", 0.5272, 0.2824, 0.9264], ["Hf", 0.9645, 0.1656, 0.6268], ["Ti", 0.4655, 0.5722, 0.598], ["Hf", 0.112, 0.7555, 0.5468], ["Hf", 0.995, 0.8523, 0.8066], ["O", 0.469, 0.418, 0.606], ["Hf", 0.6515, 0.2824, 0.5459], ["Ti", 0.7676, 0.6834, 0.8271], ["O", 0.9796, 0.7915, 0.9441], ["O", 0.4289, 0.092, 0.6315], ["Ti", 0.3618, 0.3895, 0.5517], ["O", 0.282, 0.5675, 0.8709], ["O", 0.0002, 0.3658, 0.9031], ["Ti", 0.3092, 0.3293, 0.7247], ["O", 0.2226, 0.0285, 0.9488], ["O", 0.315, 0.6169, 0.7861], ["N", 0.4827, 0.9867, 0.5446], ["O", 0.2001, 0.3621, 0.5682], ["O", 0.4579, 0.7619, 0.9373], ["O", 0.4978, 0.4182, 0.8553], ["Hf", 0.8839, 0.4845, 0.9075], ["O", 0.2999, 0.3586, 0.8584], ["O", 0.7738, 0.6216, 0.6197], ["Ti", 0.014, 0.563, 0.811], ["O", 0.5593, 0.2186, 0.6848], ["O", 0.3729, 0.6302, 0.6398], ["O", 0.48, 0.9908, 0.9096], ["O", 0.4875, 0.5502, 0.9173], ["O", 0.3574, 0.5495, 0.5587], ["O", 0.5736, 0.5887, 0.6567], ["O", 0.7551, 0.6657, 0.7208], ["O", 0.9392, 0.4365, 0.596], ["O", 0.2435, 0.7666, 0.9151], ["Ti", 0.9226, 0.6882, 0.6318], ["Hf", 0.2014, 0.6521, 0.6384], ["Ti", 0.6469, 0.7645, 0.735], ["N", 0.7457, 0.899, 0.9433], ["Hf", 0.4423, 0.27, 0.637], ["O", 0.8876, 0.7103, 0.7864], ["O", 0.799, 0.4441, 0.7384], ["O", 0.022, 0.2188, 0.5669], ["Hf", 0.6194, 0.2819, 0.8645], ["O", 0.0378, 0.9093, 0.5277], ["O", 0.2646, 0.1185, 0.8043], ["O", 0.0217, 0.4351, 0.5238]]}, "definitions": "The barrier for holes is the channel's valence edge less the insulator's, and that for electrons is the insulator's conduction edge less the channel's. By our own rule, the glass's valence edge passes over one filled level for every 20 anions, which in oxides usually puts it 0.2 to 0.7 eV under the highest, and with nitrogen can put it further. Its conduction edge passes over up to as many empty levels that are spread over fewer than ten atoms.", "run_times": ["r²SCAN and HSE06 on the channel's crystal in our DFT code (8 atoms): 91 s on 16 vCPUs (AMD EPYC).", "melt, quench and vibrations of the glass with PET-MAD, 6 runs (99 atoms): 1,106 to 1,254 s each on 4 vCPUs (Intel Xeon).", "r²SCAN relaxation of the glass in our DFT code, 6 runs (99 atoms): 275 to 883 s each on 16 vCPUs (AMD EPYC, Intel Xeon).", "levels of the glass in our DFT code, once with HSE06 and twice with dielectric-dependent PBE0, 6 runs (99 atoms): 352 to 771 s each on 16 vCPUs (AMD EPYC).", "melt and quench of the insulator on the channel with PET-MAD, 10 runs (239 atoms): 547 to 1,084 s each on 16 vCPUs (AMD EPYC, Intel Xeon).", "r²SCAN relaxation of the stack in our DFT code, 10 runs (239 atoms): 339 to 561 s each on 16 vCPUs (AMD EPYC, Intel Xeon)."]}